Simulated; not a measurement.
{"formula": "Ba2CrS4", "space_group": "Pnma", "property": "Bader charges", "method": {"name": "r²SCAN+rVV10, with Bader's analysis of the density", "program": "our DFT code", "known_error": "In our tests on over 100 crystals, our DFT code's and VASP's mean charges of an element differed by 0.01 e in the median, and by about 0.3 e at most, in perchlorates, where our DFT code's match a calculation with all the electrons."}, "notes": ["Sites are numbered by element in the order of the structure's list, and are given only where an element's atoms differ by 0.05 e or more.", "A Bader charge is not an oxidation state: in a salt it's usually smaller, and in an alloy it also counts how the atoms share the space.", "Our own script averages the atoms' charges, and gives any maximum of the density on a bond between two like atoms of a non-metal or metalloid to those atoms.", "The remaining notes are on the crystal's structure and ground state.", "Without a U, the gap in r²SCAN+rVV10 of a compound with moments on an open d shell can be several times too narrow.", "r²SCAN+rVV10 can choose the wrong magnetic order, or give one to a crystal that really has none."], "caution": "The crystal's structure or ground state is in some doubt; see the notes after the results.", "values": {"mean_charges_e": {"Ba": 1.51, "Cr": 1.34, "S": -1.09}, "charges_of_unlike_sites_e": {"S1": -1.14, "S2": -1.11, "S3": -1.06}, "mean_basin_volumes_Å3": {"Ba": 26.5, "Cr": 10.2, "S": 29.8}}, "structure": {"cell": {"a": 9.053, "b": 6.699, "c": 12.032}, "sites": [["Ba", "4c", 0.0248, 0.25, 0.1696], ["Ba", "4c", 0.3641, 0.25, 0.9067], ["Cr", "4c", 0.2694, 0.25, 0.5736], ["S", "4c", 0.0074, 0.25, 0.8994], ["S", "4c", 0.1931, 0.25, 0.4026], ["S", "8d", 0.1679, 0.5074, 0.6469]], "relaxed_in": "r²SCAN+rVV10", "starting_structure": "a calculated one from the Alexandria database"}, "ground_state": {"method": "r²SCAN+rVV10", "program": "our DFT code", "energy_above_hull_meV_per_atom": 25, "magnetic_order": "ferromagnetic", "kind_of_order_is_decided_in_this_method": false}, "notes_on_the_results": {"notes": ["The remaining notes are on the crystal's structure and ground state.", "The magnetic order is undecided, since the lowest states are too close to rank with confidence.", "The gap depends on the order: in r²SCAN+rVV10 and on the same k-points, another state, with opposed spins and no net moment, has a gap that is 0.18 eV wider."]}, "run_times": {"this_property": ["Our DFT code, r²SCAN+rVV10 single point with Bader charges (28 atoms, 48 k-points, spin-polarised): 69 s on 16 vCPUs (AMD EPYC)."]}}